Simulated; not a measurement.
{"formula": "InIrSe3", "space_group": "P3", "property": "Mössbauer parameters", "of": {"nucleus": "193Ir"}, "method": {"name": "r²SCAN", "program": "dft", "known_error": "These runs use's own PAW data, which differ from the ground state's."}, "notes": ["Spin–orbit coupling is left out, which can move the gradients at and beside In and Ir. In our tests it moved some heavy elements' by next to nothing, and Bi's in Bi₂Se₃ by over half."], "caution": "The crystal's structure or ground state is in some doubt; see the notes after the results.", "values": {"sites": {"Ir1": {"isomer_shift_mm_per_s": -1.03, "quadrupole_splitting_mm_per_s": 1.54, "Vzz_1e21_V_per_m2": 10.0, "asymmetry": 0, "Vzz_axis": "along c (towards a neighbouring In)"}, "Ir2": {"isomer_shift_mm_per_s": -1.05, "quadrupole_splitting_mm_per_s": 1.23, "Vzz_1e21_V_per_m2": 7.97, "asymmetry": 0, "Vzz_axis": "along c"}}, "mean_isomer_shift_mm_per_s": -1.04}, "structure": {"cell": {"a": 6.663, "c": 6.213}, "sites": [["In", "1a", 0, 0, 0], ["In", "1b", "1/3", "2/3", 0.4931], ["Ir", "1a", 0, 0, 0.4503], ["Ir", "1c", "2/3", "1/3", 0.4937], ["Se", "3d", 0.3159, 0.2912, 0.6884], ["Se", "3d", 0.3597, 0.0226, 0.262]], "relaxed_in": "r²SCAN", "starting_structure": "a calculated one from the Alexandria database"}, "ground_state": {"method": "r²SCAN", "program": "dft", "energy_above_hull_meV_per_atom": 81, "magnetic_order": "none"}, "notes_on_the_results": {"notes": ["The parameters are for atoms at rest. Velocities are for the γ ray of 73 keV. The splitting has the sign of eQVzz, for the ground level's tabulated quadrupole moment Q of +751 mb (Stone, IAEA, INDC(NDS)-0833, 2021). A site's number counts its element's sites in the structure's order.", "By Löwdin's projections in the DFT code, Ir1's d orbitals hold 7.93 electrons, and dxy + dx²−y² − (dxz + dyz)/2 − dz² is +0.03, with z along the axis of Vzz; Ir2's d orbitals hold 7.91 electrons, and dxy + dx²−y² − (dxz + dyz)/2 − dz² is +0.01, with z along the axis of Vzz. These counts move charge from anions to cations, so they compare only between sites with like neighbours, and to about 0.03 electron. A positive imbalance makes Vzz more positive, but uneven p orbitals, which aren't counted, often outweigh it.", "The isomer shift is against Ir metal, from the density at the nucleus by a straight line that is fitted to the measured shifts of 7 sites. So few sites make the known error itself unsure, and five of them are complex ions, which we calculated in salts of our own choice.", "The remaining notes are on the crystal's structure and ground state.", "In r²SCAN, a gap as narrow as this crystal's is often half the real one, or less."]}, "run_times": {"this_property": ["r²SCAN single point with electric field gradients (10 atoms, 180 k-points): 68 s on 4 vCPUs (Intel Xeon).", "r²SCAN single point (10 atoms, 180 k-points): 39 s on 4 vCPUs (Intel Xeon).", "Together these used 7.1 vCPU-minutes."]}}